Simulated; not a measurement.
{"formula": "Ca3Cd3CoO8", "space_group": "R-3m", "property": "magnetic ordering temperature, exchange couplings and magnons", "method": {"name": "r²SCAN+U (U = 2.3 eV on Co) fit to collinear orders' energies, with a classical Monte Carlo", "program": "The DFT code and UppASD 6.0.2", "known_error": "On oxides and fluorides with a U it was mostly too low, and came within a quarter of the measured ordering temperature for 7 of 9 in our first test but only 1 of 11 in a second, where it gave 0.1 to 2 times the measured one, and it was far too high for a ferromagnetic iodide."}, "notes": ["These values belong to the calculated collinear order, which may well not be the real one, and another order would have others.", "The couplings are from the energies of collinear orders, with the relaxed crystal held. 6 runs were made, in cells of up to 30 atoms. The k-meshes have 24 to 36 points.", "They are fitted to E = −Σ J e·e over pairs of unit vectors, so a positive J favours parallel spins. There are 3 couplings, out to 9.3 Å, which take in those of longer bonds. They have as many terms as there are energies, so nothing tests the fit.", "The model leaves out anisotropy, which can hold a collinear order against a small gain.", "The Curie–Weiss temperature is much rougher than an ordering temperature, and can have the wrong sign where couplings compete.", "A coupling's neighbours are the number of such pairs that an atom of its first site has, on average.", "With the same couplings, quantum spins S would have mean-field and Curie–Weiss temperatures (S + 1)/S times as large as these classical ones.", "With a U the couplings and magnons may still be too strong. Classical spins order too low, which can hide that in the temperature.", "The remaining notes are on the crystal's structure and ground state.", "In our tests on oxides, the gap in r²SCAN with a U missed measured ones by 0.5 eV on average, and was about as often too wide as too narrow.", "r²SCAN+U can choose the wrong magnetic order, or give one to a crystal that really has none."], "caution": "Some of these results are doubtful; see the notes after them.", "values": {"neel_temperature_K": null, "mean_field_temperature_K": null, "curie_weiss_temperature_K": -3.2, "model_keeps_the_order": false, "magnon_bandwidth_meV": null, "mean_spins_with_what_they_induce_μB": {"Co": 1.0}, "chief_couplings": [{"pair": "Co–Co", "distance_Å": 6.54, "neighbours": 6, "spins": "67% opposed", "J_meV": 0.0}, {"pair": "Co–Co", "distance_Å": 6.6, "neighbours": 6, "spins": "67% opposed", "J_meV": -0.14}, {"pair": "Co–Co", "distance_Å": 9.29, "neighbours": 6, "spins": "parallel", "J_meV": 0.0}]}, "structure": {"cell": {"a": 6.603, "c": 15.938}, "sites": [["Ca", "9d", 0.5, 0, 0.5], ["Cd", "9e", 0.5, 0, 0], ["Co", "3a", 0, 0, 0], ["O", "6c", 0, 0, 0.2492], ["O", "18h", 0.1394, 0.8606, 0.0694]], "relaxed_in": "r²SCAN+U (U = 2.3 eV on Co)", "starting_structure": "a calculated one from the Alexandria database"}, "ground_state": {"method": "r²SCAN+U", "program": "dft", "energy_above_hull_meV_per_atom": 55, "magnetic_order": "antiferromagnetic"}, "notes_on_the_results": {"notes": ["All of one atom's couplings add up to: Co +0.31 meV. In such a sum each counts as positive where it favours this order. In the model, parallel spins lie 0.57 meV per spin above this order, with the structure held.", "Cooled in UppASD, the model ends in a spiral or canted state, 0.05 meV per spin below this order. That gain is 25.7% of the cooled state's energy. In that state the Co–Co pairs at 6.60 Å that are parallel in this order have a mean cosine of −0.38, and the Co–Co pairs at 6.60 Å that are opposed in this order have a mean cosine of −0.56.", "In a classical Monte Carlo (UppASD) the cooled state orders at 0.51 K, against 1.6 K in mean field. Since that state isn't the collinear order that was calculated, neither of its temperatures is given as a value. In one direction its order has next to no stiffness, since its layers or chains are hardly coupled or since couplings cancel, and a lone layer or chain of such spins never quite orders. So the Monte Carlo's figure is only an estimate: the temperature at which the order spreads across the finite sample that was simulated, or across one of its layers. Whether and where the real crystal orders would depend on its anisotropy and on quantum fluctuations, which are left out."]}, "run_times": {"this_property": ["r²SCAN+U single point, 4 runs (30 atoms, 24 k-points, spin-polarised): 10 to 18 s each on 16 vCPUs (Intel Xeon), summing to 62 s.", "r²SCAN+U single point, 2 runs (30 atoms, 36 k-points, spin-polarised): 22 to 27 s each on 4 vCPUs (Intel Xeon).", "UppASD, classical Heisenberg Monte Carlo temperature scan with the model's ground state (2 spins and 18 couplings per cell, supercells of some thousands of spins): 27 s on 16 vCPUs (AMD EPYC).", "Together these used 27 vCPU-minutes."]}}